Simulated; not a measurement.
{"formula": "Rb3Sb2Br9", "space_group": "P-3m1", "property": "relaxed structure and ground state", "method": {"name": "BEEF-vdW", "program": "VASP 6.6.1", "in_general": "The crystal is relaxed with density functional theory in VASP, a plane-wave PAW code, using BEEF-vdW, a nonlocal van der Waals functional that was trained on molecules, solids and surfaces, with spin. DFT starts from a learned potential's guess (PET-MAD or PET-OMat) where that lies near the starting structure, and from the starting structure too where the guess goes far. A few collinear magnetic orders are tried wherever a moment survives, and the relaxation keeps the starting symmetry unless such an order lowers it. All this is at 0 K, for perfectly ordered crystals, without zero-point energy, spin–orbit coupling or a Hubbard U. VASP gives the energies, forces and stresses, and our own optimiser moves the atoms and the cell, with the stress corrected for the finite cutoff."}, "values": {"volume_Å3_per_atom": 40.0, "density_g_per_cm3": 3.61, "formation_energy_eV_per_atom": -1.201, "band_gap_eV": 2.08, "least_direct_gap_eV": 2.08, "magnetic_order": "none"}, "structure": {"cell": {"a": 8.064, "c": 9.945}, "sites": [["Rb", "1a", 0, 0, 0], ["Rb", "2d", "1/3", "2/3", 0.3261], ["Sb", "2d", "1/3", "2/3", 0.8103], ["Br", "3e", 0.5, 0, 0], ["Br", "6i", 0.1706, 0.8294, 0.6638]], "relaxed_in": "BEEF-vdW", "starting_structure": "a calculated one from the Materials Project", "before_relaxation": {"space_group": "P-3m1", "cell": {"a": 7.853, "c": 9.705}, "sites": [["Rb", "1a", 0, 0, 0], ["Rb", "2d", "1/3", "2/3", 0.3326], ["Sb", "2d", "1/3", "2/3", 0.8093], ["Br", "3e", 0.5, 0, 0], ["Br", "6i", 0.1687, 0.8313, 0.6597]]}}, "notes_on_the_results": {"notes": ["Relaxed Rb₃Sb₂Br₉: space group P-3m1, 14 atoms in the primitive cell, 40.00 Å³ per atom, 3.61 g/cm³", "Neighbours: Rb1 has 12 Br (6 at 4.03 and 6 at 4.11 Å) [RbBr₁₂ cuboctahedron]. Rb2 has 12 Br (3 at 3.99, 6 at 4.03 and 3 at 4.05 Å) [RbBr₁₂ cuboctahedron]. Sb has 6 Br (3 at 2.70 and 3 at 3.00 Å). Br1 has 2 Sb at 3.00 Å (180° apart) and 4 Rb (2 at 3.99 and 2 at 4.03 Å). Br2 has 1 Sb at 2.70 Å and 4 Rb (2 at 4.03, 1 at 4.05 and 1 at 4.11 Å).", "Formation energy: −1.201 eV per atom, from bcc Rb (space group Im-3m), rhombohedral Sb (space group R-3m) and solid Br₂ (space group Cmce).", "Magnetism: no moments survive from a start with parallel spins.", "Band gap (BEEF-vdW): 2.08 eV, direct, at Γ."]}, "run_times": {"this_calculation": ["VASP, BEEF-vdW single point (14 atoms, 18 k-points, spin-polarised, light settings): 2.1 min on 16 vCPUs (AMD EPYC).", "The learned potential PET-OMat, finite-difference Hessian to precondition DFT's relaxation, 2 runs (14 atoms): 9 to 10 s each on 4 vCPUs (AMD EPYC).", "VASP, BEEF-vdW relaxation, 2 runs (14 atoms): 8.8 min (36 k-points, 3 steps) and 11 min (18 k-points, 5 steps) on 16 vCPUs (AMD EPYC).", "VASP, BEEF-vdW single point with band energies (14 atoms, 18 k-points, bands at 69 k-points): 11 min on 16 vCPUs (AMD EPYC).", "Together these used 8.7 vCPU-hours."]}}